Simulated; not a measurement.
{"formula": "Sr3CaBi2O9", "space_group": "P-1", "property": "refractive index and optical absorption", "method": {"name": "r²SCAN by independent particles, moved to HSE06's gap, without excitons, local fields, phonons or spin–orbit coupling", "program": "dft", "known_error": "In our tests on 54 crystals with direct gaps over 1.2 eV, it missed the refractive index measured below the gap by 3% on average, while Abbe numbers were about a quarter too high, and absorption near the edge was often only half the measured."}, "notes": ["If p, d or f levels of Bi form a band edge, spin–orbit coupling mixes them, which can brighten a weak or forbidden transition, though not one that parity forbids, and can shrink the spread between polarisations.", "The onsets share the error of HSE06's gap. In our tests on 150 semiconductors to which it gave 1 to 4 eV, HSE06 missed the measured gap by 0.3 eV on average, and was up to about 1 eV too narrow in ionic ones.", "The remaining notes are on the crystal's structure and ground state.", "The gap in r²SCAN is typically 20 to 30% too narrow, by our tests."], "values": {"refractive_index_at_long_wavelengths": 2.07, "electronic_permittivity": 4.28, "refractive_index_at_589_nm": 2.19, "refractive_index_at_589_nm_by_polarisation": {"at 19° from a": 2.16, "at 12° from c": 2.2, "at 23° from b": 2.23}, "birefringence_at_long_wavelengths": 0.047, "birefringence_at_589_nm": 0.071, "abbe_number": null, "onset_of_direct_absorption_at_1_per_μm_eV": 2.61, "onset_above_band_gap_eV": 0.35, "onset_of_direct_absorption_at_10_per_μm_eV": 3.05, "direct_absorption_at_589_nm_per_μm": 0, "efficiency_of_an_ideal_solar_cell_0.5_μm_thick_by_direct_absorption_percent": 9.8}, "structure": {"cell": {"a": 5.972, "b": 8.351, "c": 10.296, "alpha": 113.63, "beta": 106.68, "gamma": 90.54}, "sites": [["Sr", "2i", 0.1364, 0.4184, 0.3339], ["Sr", "2i", 0.1888, 0.9183, 0.3492], ["Sr", "2i", 0.4712, 0.2716, 0.0147], ["Ca", "2i", 0.3392, 0.3289, 0.6668], ["Bi", "1a", 0, 0, 0], ["Bi", "1c", 0, 0.5, 0], ["Bi", "2i", 0.3388, 0.8408, 0.6713], ["O", "2i", 0.0092, 0.815, 0.5199], ["O", "2i", 0.0084, 0.7924, 0.0692], ["O", "2i", 0.2078, 0.4716, 0.8659], ["O", "2i", 0.1984, 0.8675, 0.8569], ["O", "2i", 0.2847, 0.5755, 0.6197], ["O", "2i", 0.2879, 0.5397, 0.1805], ["O", "2i", 0.308, 0.1535, 0.1761], ["O", "2i", 0.4022, 0.1072, 0.7453], ["O", "2i", 0.498, 0.8077, 0.512]], "relaxed_in": "r²SCAN", "starting_structure": "a guess, made by putting other elements into another crystal's structure, and relaxing or resizing it with learned potentials"}, "ground_state": {"method": "r²SCAN", "program": "dft", "energy_above_hull_meV_per_atom": 0, "magnetic_order": "none"}, "notes_on_the_results": {"notes": ["Every transition is moved up by 0.86 eV, which makes the least direct gap 2.34 eV, as in HSE06. The band gap in HSE06 is 2.26 eV, and without phonons nothing is absorbed between the two.", "The transition across r²SCAN's least direct gap, at Γ, is weak: its Kane energy 2|p|²/m is 0.04 eV, as a mean over polarisations. No transition at that point up to 3.0 eV higher has a mean Kane energy of 1 eV.", "Some polarisation reaches 1 per μm at 2.59 eV, and at 2.67 eV all of them do, a spread of 0.08 eV. The first polarisation lies at 36° from b and the last at 54° from a, 76° apart.", "Up to 9 eV, the mean ε₂, smoothed, has peaks of 2.0 at 3.3 eV, 2.8 at 4.6 eV, 4.1 at 7.5 eV and 5.2 at 8.6 eV.", "The mean index rises by 0.1787 from 656 to 486 nm, for an Abbe number of 6.7, which doesn't count, since the crystal absorbs at or near those wavelengths.", "Sunlight (AM1.5G) offers 9.5 mA/cm² above the band gap of 2.26 eV, of which a film 500 nm thick on a mirror, with no reflection at its front, absorbs 5.5 by direct transitions. With only the radiative loss of a perfect absorber with that gap, a film's efficiency would be 9.8%."]}, "run_times": {"this_property": ["HSE06 single point with band energies (30 atoms, 45 k-points, bands at 8 k-points): 51 s on 32 vCPUs (AMD EPYC).", "r²SCAN single point with independent-particle optics, 2 runs (30 atoms, 45 k-points): 29 s (1 k-point for the optics, 79 empty bands) and 7.9 min (134 empty bands) on 16 vCPUs (AMD EPYC).", "Together these used 2.7 vCPU-hours."]}}